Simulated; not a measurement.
{"formula": "MgHfNb2N4", "space_group": "P2/m", "property": "orbital make-up of the electronic states", "method": {"name": "r²SCAN, with Löwdin's projections of the states", "program": "our DFT code", "known_error": "In our tests on 61 crystals, our DFT code and VASP agreed within 0.05 eV on a centre and 1 point on a share nine times in ten, but another choice of orbitals often changes a share by 10 to 60% of itself, and typically moves a centre by 0.1 eV, or by 0.3 for an early metal's d and 0.7 for a metal's p."}, "notes": ["Our DFT code projects the states on free atoms' orbitals, made orthogonal by Löwdin's method, and our own script averages over energy, so counts and shares are approximate.", "A shell's centre is the mean energy of the middle 80% of its filled states, over all its element's atoms, and its marks are the means around their 10% and 90% points. Its count includes its share of the bonds, so a formally empty shell has one too.", "What a shell has below the lowest energy that is counted, as in the 2s bands of N, O and F, is left out, so its count can be short.", "Energies are from the Fermi level, and states are counted down to −12 eV. A shell may have gaps between its marks, so its centre is a mean and needn't be a level. Weight in a distant band can pull a mark far out, and the centre too.", "Densities of states are of both spins, and are converged to about 5%, except beside narrow peaks and in dips. Those at the Fermi level are averaged over about 0.1 eV, so beside a steep edge they take in its tail.", "The rest of the states lies in shells that aren't named, such as most elements' outer s, or in no orbital, as between the atoms. Most metals' empty p shells aren't projected on, so their neighbours' counts and shares take in part of that weight.", "These states are calculated without spin–orbit coupling, which would split Hf 5d."], "values": {"filled_shells": {"Hf 5d": {"electrons_per_atom": 2.3, "centre_eV": -5.16, "lower_mark_eV": -7.4, "upper_mark_eV": -1.2}, "Nb 4d": {"electrons_per_atom": 3.4, "centre_eV": -4.05, "lower_mark_eV": -7.1, "upper_mark_eV": -0.4}, "N 2p": {"electrons_per_atom": 4.3, "centre_eV": -5.26, "lower_mark_eV": -7.2, "upper_mark_eV": -3.1}}, "states_at_the_fermi_level_per_eV_per_atom": 0.34, "mean_states_per_eV_per_atom_in_ranges_from_the_fermi_level": {"−1.5 to 0 eV": 0.26, "−0.3 to 0 eV": 0.32, "0 to 0.3 eV": 0.34, "0 to 1.5 eV": 0.32}, "shares_at_the_fermi_level_percent": {"Nb 4d": 70, "N 2p": 20, "Hf 5d": 7, "the rest": 3}, "states_at_the_fermi_level_per_eV_per_atom_of_its_element": {"Hf 5d": 0.19, "Nb 4d": 0.95, "N 2p": 0.14}}, "structure": {"cell": {"a": 5.323, "b": 3.104, "c": 5.5, "beta": 108.8}, "sites": [["Mg", "1a", 0, 0, 0], ["Hf", "1e", 0.5, 0.5, 0], ["Nb", "1f", 0, 0.5, 0.5], ["Nb", "1g", 0.5, 0, 0.5], ["N", "2m", 0.2468, 0, 0.7569], ["N", "2n", 0.2476, 0.5, 0.2473]], "relaxed_in": "r²SCAN", "starting_structure": "a calculated one from the Alexandria database"}, "ground_state": {"method": "r²SCAN", "program": "our DFT code", "energy_above_hull_meV_per_atom": 100, "magnetic_order": "none"}, "notes_on_the_results": {"notes": ["Within 1.5 eV of the Fermi level the density of states, per eV and atom and averaged over about 0.1 eV, is highest (0.36) at +0.10 eV. Within 1.5 eV of the Fermi level it is lowest (0.15) at the lower end of that range."]}, "run_times": {"this_property": ["Our DFT code, r²SCAN single point with density of states (8 atoms, 539 k-points, 3,549-point k-mesh for the density of states): 20 s on 16 vCPUs (AMD EPYC)."]}}